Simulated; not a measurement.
{"film": "amorphous In–Zn oxide (In:Zn = 2:1)", "defect": "one H in an oxygen vacancy", "method": "Plane-wave PAW DFT in VASP 6.6.1, with the potentials In_d, Ga_d_GW, Zn, O and H, at 450 eV, in a periodic amorphous cell of about 72 metal atoms, made self-consistent at the one k-point (¼, ¼, ¼). Each run begins with a rough one in PBEsol, which in a charged cell gives a BRMIX warning, as it starts from neutral atoms. Every run is a single point at a structure that r²SCAN relaxed in our DFT code, in a cell that a learned potential had quenched. A defect's structure is a minimum from a search about one site. It needn't be the lowest there, nor its charge the stable one. The cell has one defect for about 100 O, and a uniform background cancels any charge. Its O are matched to the perfect film's by the least movement, which also names any vacant site, and a distance from the defect is from the nearest of that site and its H. r²SCAN and LAK are meta-GGAs, and HSE06 is a screened hybrid. A shift is a core electron's binding energy, as XPS sees it, less its element's mean in the perfect cell. An initial-state shift has no hole, and is that of the depth of r²SCAN's 1s level, for the metals too. A shift with the hole comes from the cost in total energy of taking an electron from one atom's O 1s, In 3d, Ga 2p or Zn 2p shell and out of the cell, while the valence electrons relax, without spin, and the atoms and the other core electrons are held. That cost less the 1s level's depth is set against its mean over eight O, or two atoms of that metal, drawn at random from the perfect cell, and the difference is added to the initial-state shift. A defect's cell is aligned with the perfect one on the levels of the half of the atoms that lie furthest from the defect. The atoms described are any hydroxyl's O, the nearest metal to any H on metal and, where electrons are trapped, the nearby metal or pair of metals whose spheres gain most s electrons in r²SCAN. Beside an H, those must also match the metals that hold the electrons in our DFT code. If that leaves no O or no metal, the most changed one is added, which is that within 4 Å whose 1s level the defect moves most, up or down. In, Ga and Zn count as bonded to O within 2.65, 2.35 and 2.5 Å, and to H within 2.45, 2.2 and 2.25, and H to O within 1.3. Sites with no such form, which can be most of them, give no value. Two sites that lead to one form count once, and a quantity is over those that have it in all its methods.", "film's_making": "The film is modelled by 8 cubic, periodic and stoichiometric cells of 168 atoms, with no surface and no hydrogen of their own. A learned potential cooled each from a melt, at 30 K/ps from 1,900 to 700 K, at no pressure. Most compositions were cooled more slowly, but those like this one then tend to crystallise. r²SCAN relaxed the cells to zero pressure, though a cube keeps a shear stress of about 1 GPa, and aged them: it put a vacancy (neutral, and +2) or a proton at each O, or a hydride beside each metal atom, relaxed, undid that and relaxed again, and kept any form that was over 0.04 eV lower with no O–O or metal–metal bond. A wider search can still find lower ones. A sputtered or ALD film isn't made so, and its structure may differ.", "known_errors": "An initial-state shift can have the wrong sign beside a defect: in our first 450 or so defects, r²SCAN's hole added 0.4 to 1.0 eV at a hydroxyl, and took 0.3 to 1.0 eV from a metal with trapped electrons, 0.2 ± 0.1 from a hydride's metal and 0.1 ± 0.2 from an O beside a vacancy. Beside a charged defect that was alone, with no free carriers, the shifts would be roughly 0.2 eV higher for each positive charge and lower for each negative one, which can be 100% of them, and that isn't added. The few drawn atoms leave the zero of the shifts with a hole unsure by about 0.04 eV, or 8% of a shift of 0.5 eV. In five defects' cells, a cutoff of 600 eV or four k-points moved r²SCAN's shifts by at most 0.01 eV, or 2% of their mean size. Between gases, such shifts were within about 5% of those of PySCF with all electrons, though each metal had only two or three gases. No larger cell was tried, and no second code has repeated a film.", "lab_check": "Against hydroxyls' measured O 1s shifts in eight crystalline hydroxides and oxyhydroxides, r²SCAN's were 14% (0.16 eV) off on average, mostly too small, which passes our bar of 25%. LAK's and HSE06's were 12% off. In amorphous InGaZnO₄, ZnGa₂O₄ and ZnAl₂O₄, seven separations of O 1s from a metal's line, less the same in that metal's own oxide, were 92% (0.23 eV) off in r²SCAN, which misses that bar, though the sources themselves scatter by 0.1 to 0.3 eV. The shifts of metal–metal bonds in GaSe and InSe had the right sign and were 33% too small, but are too few for a test. No shift at a vacancy or a hydride was checked.", "summary_of": "XPS shifts", "density_g/cm³": 6.48, "cells": 8, "the In 3d shift of a metal with a share of the trapped electrons at charge −1 (with two electrons trapped on metals), with the hole, in eV": {"values": 32, "how_many_of_those_are_of_a_form_that": {"is shallow in r²SCAN, and may ionise in a larger cell": 28, "leaves a lasting rearrangement of the film": 8, "is of a sort that in HSE06 is almost never as stable as charge +1, except in Ga-rich films with no In": 32, "relaxes to another structure in HSE06": 8, "lies over another that a wider search found at its site": 14}, "mean": {"r²SCAN": -0.31, "LAK": -0.34, "HSE06": -0.35}, "standard_deviation": {"r²SCAN": 0.18, "LAK": 0.19, "HSE06": 0.21}, "least": {"r²SCAN": -0.7, "LAK": -0.78, "HSE06": -0.81}, "most": {"r²SCAN": 0.12, "LAK": 0.09, "HSE06": 0.16}, "mean_by_the_atom's_neighbours,_or_for_a_hydroxyl's_H_by_its_O's": {"3 O (5 values)": {"r²SCAN": -0.36, "LAK": -0.4, "HSE06": -0.41}, "3 O and 1 H (8 values)": {"r²SCAN": -0.2, "LAK": -0.22, "HSE06": -0.21}, "4 O (16 values)": {"r²SCAN": -0.3, "LAK": -0.33, "HSE06": -0.34}}}, "the In 3d shift of the nearest metal to an H on metal at charge +1, with the hole, in eV": {"values": 17, "how_many_of_those_are_of_a_form_that": {"leaves a lasting rearrangement of the film": 6, "relaxes to another structure in HSE06": 3, "lies over another that a wider search found at its site": 1}, "mean": {"r²SCAN": 0.08, "LAK": 0.06, "HSE06": 0.08}, "standard_deviation": {"r²SCAN": 0.25, "LAK": 0.26, "HSE06": 0.27}, "least": {"r²SCAN": -0.38, "LAK": -0.42, "HSE06": -0.43}, "most": {"r²SCAN": 0.52, "LAK": 0.52, "HSE06": 0.6}, "mean_by_the_atom's_neighbours,_or_for_a_hydroxyl's_H_by_its_O's": {"4 O and 1 H (12 values)": {"r²SCAN": 0.16, "LAK": 0.15, "HSE06": 0.18}, "5 O and 1 H (5 values)": {"r²SCAN": -0.12, "LAK": -0.13, "HSE06": -0.14}}}, "the In 3d shift of the nearest metal to an H on metal at charge −1 (with two electrons trapped on metals), with the hole, in eV": {"values": 12, "how_many_of_those_are_of_a_form_that": {"is shallow in r²SCAN, and may ionise in a larger cell": 12, "leaves a lasting rearrangement of the film": 3, "is of a sort that in HSE06 is almost never as stable as charge +1, except in Ga-rich films with no In": 12, "relaxes to another structure in HSE06": 3, "lies over another that a wider search found at its site": 5}, "mean": {"r²SCAN": 0.02, "LAK": 0.0, "HSE06": 0.01}, "standard_deviation": {"r²SCAN": 0.2, "LAK": 0.2, "HSE06": 0.21}, "least": {"r²SCAN": -0.25, "LAK": -0.25, "HSE06": -0.27}, "most": {"r²SCAN": 0.34, "LAK": 0.34, "HSE06": 0.38}, "mean_by_the_atom's_neighbours,_or_for_a_hydroxyl's_H_by_its_O's": {"4 O and 1 H (7 values)": {"r²SCAN": 0.06, "LAK": 0.04, "HSE06": 0.06}, "5 O and 1 H (4 values)": {"r²SCAN": -0.01, "LAK": -0.02, "HSE06": -0.03}}}, "the O 1s shift of the most changed O within 4 Å at charge +1, with the hole, in eV": {"values": 24, "how_many_of_those_are_of_a_form_that": {"leaves a lasting rearrangement of the film": 7, "relaxes to another structure in HSE06": 3, "lies over another that a wider search found at its site": 2}, "mean": {"r²SCAN": 0.17, "LAK": 0.18, "HSE06": 0.18}, "standard_deviation": {"r²SCAN": 0.36, "LAK": 0.36, "HSE06": 0.38}, "least": {"r²SCAN": -0.55, "LAK": -0.54, "HSE06": -0.61}, "most": {"r²SCAN": 0.71, "LAK": 0.73, "HSE06": 0.76}, "mean_by_the_atom's_neighbours,_or_for_a_hydroxyl's_H_by_its_O's": {"In3 (6 values)": {"r²SCAN": -0.04, "LAK": -0.02, "HSE06": -0.02}, "In3Zn (6 values)": {"r²SCAN": 0.35, "LAK": 0.37, "HSE06": 0.36}, "In4 (7 values)": {"r²SCAN": 0.34, "LAK": 0.35, "HSE06": 0.37}}}, "the O 1s shift of the most changed O within 4 Å at charge −1 (with two electrons trapped on metals), with the hole, in eV": {"values": 22, "how_many_of_those_are_of_a_form_that": {"is shallow in r²SCAN, and may ionise in a larger cell": 20, "leaves a lasting rearrangement of the film": 7, "is of a sort that in HSE06 is almost never as stable as charge +1, except in Ga-rich films with no In": 22, "relaxes to another structure in HSE06": 6, "lies over another that a wider search found at its site": 12}, "mean": {"r²SCAN": -0.32, "LAK": -0.33, "HSE06": -0.34}, "standard_deviation": {"r²SCAN": 0.4, "LAK": 0.41, "HSE06": 0.42}, "least": {"r²SCAN": -1.08, "LAK": -1.14, "HSE06": -1.15}, "most": {"r²SCAN": 0.21, "LAK": 0.22, "HSE06": 0.21}, "mean_by_the_atom's_neighbours,_or_for_a_hydroxyl's_H_by_its_O's": {"In2Zn (4 values)": {"r²SCAN": -0.8, "LAK": -0.84, "HSE06": -0.85}, "In3 (6 values)": {"r²SCAN": -0.54, "LAK": -0.56, "HSE06": -0.57}, "In3Zn (3 values)": {"r²SCAN": 0.1, "LAK": 0.09, "HSE06": 0.09}, "In4 (5 values)": {"r²SCAN": -0.01, "LAK": -0.01, "HSE06": 0.0}}}, "the Zn 2p shift of a metal with a share of the trapped electrons at charge −1 (with two electrons trapped on metals), with the hole, in eV": {"values": 5, "how_many_of_those_are_of_a_form_that": {"is shallow in r²SCAN, and may ionise in a larger cell": 5, "is of a sort that in HSE06 is almost never as stable as charge +1, except in Ga-rich films with no In": 5, "relaxes to another structure in HSE06": 1, "lies over another that a wider search found at its site": 4, "leaves a lasting rearrangement of the film": 1}, "mean": {"r²SCAN": -0.08, "LAK": -0.15, "HSE06": -0.18}, "standard_deviation": {"r²SCAN": 0.26, "LAK": 0.28, "HSE06": 0.29}, "least": {"r²SCAN": -0.39, "LAK": -0.51, "HSE06": -0.53}, "most": {"r²SCAN": 0.31, "LAK": 0.26, "HSE06": 0.24}}, "the Zn 2p shift of the nearest metal to an H on metal at charge +1, with the hole, in eV": {"values": 7, "how_many_of_those_are_of_a_form_that": {"leaves a lasting rearrangement of the film": 1, "lies over another that a wider search found at its site": 1}, "mean": {"r²SCAN": 0.35, "LAK": 0.35, "HSE06": 0.37}, "standard_deviation": {"r²SCAN": 0.26, "LAK": 0.27, "HSE06": 0.27}, "least": {"r²SCAN": -0.01, "LAK": 0.0, "HSE06": -0.01}, "most": {"r²SCAN": 0.84, "LAK": 0.87, "HSE06": 0.87}}, "the Zn 2p shift of the nearest metal to an H on metal at charge −1 (with two electrons trapped on metals), with the hole, in eV": {"values": 8, "how_many_of_those_are_of_a_form_that": {"is shallow in r²SCAN, and may ionise in a larger cell": 6, "is of a sort that in HSE06 is almost never as stable as charge +1, except in Ga-rich films with no In": 8, "relaxes to another structure in HSE06": 3, "lies over another that a wider search found at its site": 5, "leaves a lasting rearrangement of the film": 3}, "mean": {"r²SCAN": 0.23, "LAK": 0.21, "HSE06": 0.22}, "standard_deviation": {"r²SCAN": 0.12, "LAK": 0.13, "HSE06": 0.13}, "least": {"r²SCAN": 0.0, "LAK": -0.07, "HSE06": -0.02}, "most": {"r²SCAN": 0.4, "LAK": 0.36, "HSE06": 0.41}}, "the change from the perfect film in the mean initial-state shift of the O within 4 Å of the defect at charge +1, in eV": {"values": 24, "how_many_of_those_are_of_a_form_that": {"leaves a lasting rearrangement of the film": 7, "relaxes to another structure in HSE06": 3, "lies over another that a wider search found at its site": 2}, "mean": {"r²SCAN": 0.07}, "standard_deviation": {"r²SCAN": 0.1}, "least": {"r²SCAN": -0.17}, "most": {"r²SCAN": 0.26}}, "the change from the perfect film in the mean initial-state shift of the O within 4 Å of the defect at charge −1 (with two electrons trapped on metals), in eV": {"values": 22, "how_many_of_those_are_of_a_form_that": {"is shallow in r²SCAN, and may ionise in a larger cell": 20, "leaves a lasting rearrangement of the film": 7, "is of a sort that in HSE06 is almost never as stable as charge +1, except in Ga-rich films with no In": 22, "relaxes to another structure in HSE06": 6, "lies over another that a wider search found at its site": 12}, "mean": {"r²SCAN": -0.01}, "standard_deviation": {"r²SCAN": 0.07}, "least": {"r²SCAN": -0.22}, "most": {"r²SCAN": 0.13}}, "the change from the perfect film in the number of the cell's O with an initial-state shift of over +0.8 eV at charge +1": {"values": 24, "how_many_of_those_are_of_a_form_that": {"leaves a lasting rearrangement of the film": 7, "relaxes to another structure in HSE06": 3, "lies over another that a wider search found at its site": 2}, "mean": {"r²SCAN": 0.21}, "standard_deviation": {"r²SCAN": 0.59}, "least": {"r²SCAN": -1.0}, "most": {"r²SCAN": 2.0}}, "the change from the perfect film in the number of the cell's O with an initial-state shift of over +0.8 eV at charge −1 (with two electrons trapped on metals)": {"values": 22, "how_many_of_those_are_of_a_form_that": {"is shallow in r²SCAN, and may ionise in a larger cell": 20, "leaves a lasting rearrangement of the film": 7, "is of a sort that in HSE06 is almost never as stable as charge +1, except in Ga-rich films with no In": 22, "relaxes to another structure in HSE06": 6, "lies over another that a wider search found at its site": 12}, "mean": {"r²SCAN": 0.09}, "standard_deviation": {"r²SCAN": 0.68}, "least": {"r²SCAN": -1.0}, "most": {"r²SCAN": 1.0}}}